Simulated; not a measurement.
{"formula": "Ag2V3TeS6", "space_group": "Pm", "property": "electron–phonon coupling and superconductivity", "method": {"name": "An attempt at harmonic phonons and their coupling to the electrons by linear response in r²SCAN, without spin–orbit coupling, and then at the isotropic Eliashberg equations, with an assumed μ* of 0.13, the conventional value (arXiv:cond-mat/9604124), which we take at the phonons' root mean square energy", "program": "dft", "known_error": "In our tests on 39 superconductors it gave 0.3 to 5.5 times the measured transition temperature, and typically 1.3 times, on 20 its λ was typically 1.5 times the value inferred from experiment, and a few metals that hardly superconduct, or don't, got transitions of up to 12 K."}, "notes": ["In our test, V and two compounds of Ni got three to five times their measured transitions, and other crystals that are rich in V, Cr or Ni may too.", "The remaining notes are on the crystal's structure and ground state.", "The crystal's structure is within 0.1 Å of space group Amm2."], "caution": "Some of these results are doubtful; see the notes after them.", "structure": {"cell": {"a": 5.583, "b": 8.03, "c": 5.586, "beta": 119.97}, "sites": [["Ag", "1a", 0, 0, 0], ["Ag", "1a", 0.3302, 0, 0.6595], ["V", "1b", 0.0125, 0.5, 0.3503], ["V", "1b", 0.3318, 0.5, 0.0039], ["V", "1b", 0.677, 0.5, 0.6962], ["Te", "1a", 0.6735, 0, 0.351], ["S", "2c", 0.0071, 0.3175, 0.0165], ["S", "2c", 0.3413, 0.317, 0.6826], ["S", "2c", 0.6728, 0.3282, 0.3515]], "relaxed_in": "r²SCAN", "starting_structure": "a measured one from the Crystallography Open Database"}, "values": {"electron_phonon_coupling_lambda": null, "superconducting_temperature_K": null}, "ground_state": {"method": "r²SCAN", "program": "dft", "energy_above_hull_meV_per_atom": 0, "magnetic_order": "antiferromagnetic"}, "notes_on_the_results": {"notes": ["No value is given. The ground state has moments, which a run in PBEsol didn't keep, and this calculation is of the crystal without them.", "The run's numbers follow all the same. They may be far off.", "The DFT code relaxed the crystal again in r²SCAN, where its volume is 1.8% smaller and its space group becomes P-62m. Linear response gave its harmonic phonons and their coupling to the electrons, on a mesh that stands for a supercell 11 Å wide. The electrons' smearing of 0.4 eV, with which the phonons were calculated, can hide a weak charge-density wave. For the sums over the Fermi surface, the phonons and their coupling were interpolated onto a much denser mesh.", "Coupling: λ = 0.40, with 0.42 states per eV per atom at r²SCAN's Fermi level. The phonons that couple have a logarithmic mean of 21.1 meV and a root mean square of 30.3 meV, so λ⟨ω²⟩ = 370 meV². That product goes inversely as the mass of the atoms that move, so it weighs light atoms most, and compares the strength of scattering only between crystals of like masses. The highest phonon is 59.4 meV.", "Phonons under 24.7 meV give half of λ. By wavevector, the 32% of the zone that couples most strongly gives half. The three lowest of the 36 branches give 9%. By the atoms that move, Ag gives 0.06, V gives 0.16, Te gives 0.03 and S gives 0.16.", "Transition: the isotropic Eliashberg equations give 0.35 K with an assumed repulsion of μ* = 0.13 at the phonons' root mean square energy, 0.86 K with 0.10 and 0.11 K with 0.16. McMillan's formula gives 0.48 K, and Allen and Dynes's 0.49 K.", "The anisotropic equations, which let the gap vary over the Fermi surface as it can in a clean crystal, and follow the density of states away from the Fermi level, give 0.82 K. At a quarter of that temperature, the middle 90% of the states at the Fermi level have gaps of 0.045 to 0.151 meV, a spread of 107% of their mean. With a transition under 1 K, that spread is unsure, and isn't among the values.", "The coupling makes the electrons 1 + λ = 1.40 times as heavy, and with that their heat capacity over the temperature is γ = 16.67 mJ/(mol K²) per formula unit. The bands alone give a plasma energy of E = 1.9 eV and a Fermi speed of v = 0.25 × 10⁶ m/s, in the mean over directions. Without defects, the London penetration depth is then ħc√(1 + λ)/E = 120 nm. Mitrović's fit gives a superconducting gap of Δ = 0.0537 meV for the isotropic transition, and so a coherence length of ħv/(πΔ(1 + λ)) = 688 nm.", "With an eighth of the points on the mesh for the Fermi surface, λ comes out within 1%, and the transition within 0.1 K. The full mesh's density of states is within 3% of the converged one. The phonons' own mesh wasn't refined. At q = (0, 0, 0.5), q = (0, 0.5, 0.5), q = (0.5, 0, 0.5) and q = (0.5, −0.5, 0.5) in the reciprocal axes of the cell that it relaxes to, in another space group, where a distortion would double the primitive cell, the phonons are merely interpolated, so an instability there could be missed.", "The remaining notes are on the crystal's structure and ground state.", "The crystal's relaxation began in space group P-62m with 12 atoms in the primitive cell, and didn't keep that symmetry.", "DFT often gives a metal weak moments that the real one lacks, so this one's may not be real.", "Against the structure on which the magnetic orders were first compared, the lowest one's relaxation strains the crystal by up to 1.1% and shifts atoms by up to 0.10 Å.", "The ground state's bands, in r²SCAN, touch or overlap only slightly, and that functional can close a real gap."]}, "run_times": {"this_property": ["r²SCAN single point (12 atoms, 48 k-points): 29 s on 4 vCPUs (Intel Xeon).", "r²SCAN relaxation, 2 runs (12 atoms): 30 s (450 k-points, 4 steps) and 31 s (192 k-points, 7 steps) on 16 vCPUs (AMD EPYC).", "r²SCAN DFPT electron–phonon coupling with its ground state, Boltzmann resistivity and Eliashberg equations (12 atoms, 216 k-points, 8-point q-mesh, 4,096-point fine k- and q-mesh): 46 min on 60 vCPUs (Intel Xeon).", "Together these used 46 vCPU-hours."]}}